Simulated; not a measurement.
{"formula": "C19H16N4O", "space_group": "Cc", "property": "effective masses", "method": {"name": "r²SCAN+rVV10 without spin–orbit coupling or phonons, as the bare bands' conductivity masses, averaged over each edge's carriers at 300 K", "program": "The DFT code and BoltzTraP2 26.3.1"}, "notes": ["A carrier's mass is the harmonic mean over directions.", "The distance to the next band is the least at one k-point, among the states within 0.1 eV of the edge.", "A density-of-states mass gives the effective density of states at 300 K, and can lie under the conductivity mass where a band isn't parabolic.", "Values are capped at 50 mₑ. A heavier mass is only rough, and the interpolation's noise can make it far too light.", "Coordinates of k are in the reciprocal axes of the conventional cell.", "The remaining notes are on the crystal's structure and ground state.", "In a crystal of molecules, the gap in r²SCAN+rVV10 was typically 35 to 45% narrower than by G₀W₀ in our tests."], "values": {"electron_mass_mₑ": 22, "electron_masses_by_direction_mₑ": {"at 18° from the normal to the bc plane": 15, "along b": 19, "at 18° from c": "over 50"}, "electron_density_of_states_mass_mₑ": 9.3, "effective_density_of_conduction_states_at_300_K_per_cm3": 7.1e+20, "conduction_bottom_at": "zone-boundary point k = (0, 1, 0)", "distance_to_the_next_conduction_band_eV": 0.0, "hole_mass_mₑ": 7.8, "hole_masses_by_direction_mₑ": {"at 14° from [101]": 5.9, "at 17° from [10−1]": 8.0, "along b": 11}, "hole_density_of_states_mass_mₑ": 7.2, "effective_density_of_valence_states_at_300_K_per_cm3": 4.9e+20, "valence_top_at": "zone-boundary point k = (0, 1, 0)", "distance_to_the_next_valence_band_eV": 0.01}, "structure": {"cell": {"a": 13.809, "b": 14.452, "c": 7.975, "beta": 101.12}, "sites": [["C", "4a", 0, 0.0185, 0], ["C", "4a", 0.0061, 0.3452, 0.0685], ["C", "4a", 0.0144, 0.4095, 0.9413], ["C", "4a", 0.0147, 0.2523, 0.2993], ["C", "4a", 0.0607, 0.1061, 0.6534], ["C", "4a", 0.0598, 0.328, 0.2392], ["C", "4a", 0.0811, 0.1886, 0.7456], ["C", "4a", 0.1397, 0.0454, 0.6394], ["C", "4a", 0.1375, 0.3779, 0.344], ["C", "4a", 0.1783, 0.2088, 0.8192], ["C", "4a", 0.2373, 0.0661, 0.7111], ["C", "4a", 0.2555, 0.1484, 0.8013], ["C", "4a", 0.3029, 0.4386, 0.885], ["C", "4a", 0.3592, 0.223, 0.3867], ["C", "4a", 0.3688, 0.1579, 0.2629], ["C", "4a", 0.3696, 0.3978, 0.0399], ["C", "4a", 0.4292, 0.2213, 0.5375], ["C", "4a", 0.4461, 0.0932, 0.2889], ["C", "4a", 0.4722, 0.4361, 0.0621], ["H", "4a", 0.0226, 0.2364, 0.7592], ["H", "4a", 0.0341, 0.218, 0.4214], ["H", "4a", 0.0732, 0.46, 0.9618], ["H", "4a", 0.1379, 0.0825, 0.0064], ["H", "4a", 0.1565, 0.3561, 0.4782], ["H", "4a", 0.1944, 0.2727, 0.8905], ["H", "4a", 0.2542, 0.468, 0.5429], ["H", "4a", 0.2969, 0.0198, 0.6979], ["H", "4a", 0.2993, 0.2728, 0.3665], ["H", "4a", 0.3155, 0.1573, 0.1438], ["H", "4a", 0.3311, 0.1662, 0.8574], ["H", "4a", 0.3375, 0.4093, 0.1535], ["H", "4a", 0.3711, 0.3227, 0.0211], ["H", "4a", 0.3896, 0.3286, 0.6985], ["H", "4a", 0.4527, 0.0443, 0.1884], ["H", "4a", 0.4559, 0.4293, 0.4243], ["O", "4a", 0.3019, 0.4089, 0.738], ["N", "4a", 0.1, 0.03, 0.0474], ["N", "4a", 0.182, 0.4476, 0.2899], ["N", "4a", 0.2478, 0.4903, 0.418], ["N", "4a", 0.438, 0.2773, 0.6795]], "relaxed_in": "r²SCAN+rVV10", "starting_structure": "a measured one from the Crystallography Open Database"}, "ground_state": {"method": "r²SCAN+rVV10", "program": "dft", "energy_above_hull_meV_per_atom": 196, "magnetic_order": "none"}, "notes_on_the_results": {"notes": ["Electrons, whose edge lies at the zone-boundary point k = (0, 1, 0): 14.9 mₑ at 18° from the normal to the bc plane, 19.3 along b and 58 at 18° from c, with a harmonic mean of 22.0. Their density-of-states mass, with all bands and valleys, is 9.26 mₑ. At the edge's own wavevector, the next band lies 0.06 eV higher. Among the states within 0.1 eV of the edge, that vertical distance falls to zero."], "on_the_method": {"known_error": "We have no test on crystals of molecules or on bands as narrow as its electrons' and holes', whose masses depend strongly on the functional, and whose real carriers often hop as small polarons."}}, "run_times": {"this_property": ["r²SCAN+rVV10 single point with band energies, 4 runs (80 atoms, 12 k-points): from 35 s (bands at 24 k-points) to 5.3 min (bands at 320 k-points) on 16 vCPUs (Intel Xeon), summing to 13 min.", "BoltzTraP2, band interpolation and Boltzmann transport (80 atoms, 6 bands, 163 irreducible k-points): 4 s on 4 vCPUs (AMD EPYC).", "Together these used 3.5 vCPU-hours."]}}